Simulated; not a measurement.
{"step": "NiCp(NO)* → Ni(Cp)* + NO*", "covered_by": "I*, 6 in the cell, or 5.2 a nm²", "abbreviations": {"Cp": "cyclopentadienyl, C5H5"}, "face": "NiSi₂(111)", "about": "Part of a network of reactions for the thermal atomic layer deposition of NiSi2 on itself. The slab was cut from the crystal at rev-vdW-DF2's lattice (a = 5.437 Å), and is 10.9 Å thick, with its lowest 50% of atoms held and Si outermost. In rev-vdW-DF2 it had the lowest surface energy of 18 endings of 9 low-index faces that aren't polar, each in its smallest cell, at chemical potentials midway between those of the film's equilibria with its two neighbouring solids. In rev-vdW-DF2's tests of this slab with Cl, CO and an adatom, a finer k-mesh than the energies' moved an energy of adsorption by up to 0.02 eV (2.5%), a wider cell (where the site was the same) by 0.009 eV (1.1%), and more held layers by 0.01 eV (1.2%), where the percentages are of those energies' mean size.", "method": "Plane-wave PAW DFT in our DFT code. rev-vdW-DF2 made the structures and vibrations, from starts that learned potentials proposed, and r²SCAN+rVV10, optB88-vdW and RPBE are single points on those structures. optB88-vdW is close kin to rev-vdW-DF2, so their agreement shows little. RPBE has no dispersion, so it binds large fragments too weakly, to the slab and to each other. A star marks what is adsorbed. Energies are electronic, with no zero-point energy unless they say so. PET-MAD ran with D3 dispersion. The slab is Ni36Si72, with its lowest 54 atoms held, in a cell of 1.15 nm² by 30 Å, with a dipole correction. Its k-mesh is 2×2 shifted for structures and 3×3 shifted for energies, which are extrapolated from a Gaussian smearing of 0.2 eV. Each energy had a search for lower electronic states. rev-vdW-DF2's also tested for a magnet, and the other methods have spin only where it found one. In a bond or a structure the slab's atoms are marked (s) and the layer's (l), and z is from the slab's highest atom under the layer alone. Atoms count as bonded within 1.22 times the sum of their covalent radii plus 0.1 Å, and hollows of different stacking aren't told apart. Wavenumbers are with the slab held still, so by the reduced mass the stretch of a bond to one of its atoms is too low, by up to about half where that atom is much the lighter. The layer is held still too, so the stretch of a heavy atom's bond to one of its light atoms can be several times too low. The layer's copies are spectators, and whatever the equation names is added to them. Every structure has that same count, which stay whole on the slab but are arranged anew, and its energy is taken against the layer alone, as its own search arranged it, which needn't be the lowest way. What is added can squeeze the spectators into the rest of a small cell, which can cost more than on a wide face at this coverage. Only a metal atom that is added, bare or in a complex, may bond to spectators, and not if one of its ligands is their like. Any other bond to one counts as another species, and so as another step. Whether such a layer would form, or last at a process's temperature, isn't tested here. Each reactant and product is at its lowest found, in a cell of its own with the whole layer. But NiCp(NO)* was sought by landing the free molecule, so a lower form may lie behind a barrier. A path may pass through such a form, and the values still count from the given one.", "the_layer_alone_in_rev-vdW-DF2": {"copies_by_their_bonds": {"I to 1 Si": 6}}, "search": "The learned potential PET-MAD began 18 scans and 40 guesses with the bonds half made, tried tops in 64 further arrangements of the spectators, and refined the lowest. DFT tried 2 of its lowest paths, and a lower one may exist. Moves between sites, of the spectators too, are taken to be faster than the step.", "known_errors": ["Against 15 barriers of small molecules on Ru, Rh, Ir and NiAl, derived from measurements (three are those of functionals that match molecular beams, one of them RPBE), the mean absolute error was 0.41 eV (46% of the mean size) in rev-vdW-DF2, 0.50 (55%) in r²SCAN+rVV10, 0.35 (39%) in optB88-vdW and 0.16 (18%) in RPBE. On average rev-vdW-DF2 put the 7 from the gas 0.56 eV (77%) too low, the 5 splittings on the surface 0.29 eV (31%) too low and the 3 recombinations 0.28 eV (22%) too high. In rev-vdW-DF2, 29 differences between them of over 0.2 eV (0.87 on average) were 58% off, and 86% had the right sign. So rev-vdW-DF2 missed our pass mark (0.2 eV and 25%, with differences under 50% off and 85% right in sign). RPBE met it. Trends between faces are barely tested. No measured case had a halogen, a precursor or a large ligand, or was on Mo or a silicide.", "In all 26 whole reactions that were checked against tabulated enthalpies (of metal halides, carbonyls and RuO₄), all four methods put the way from the gaseous precursor to the film too far uphill, by a mean 1.6 to 1.9 eV a molecule (47% to 57% of the mean size). Their spread doesn't show this error, and how it's shared among the steps is unknown.", "That check is of clean faces. Among spectators only two values were checked, water's binding among O on Ru and CO's barrier to burning among O on Rh (with 0.44 of a layer, against the measured 0.5), and the mean absolute error was 0.18 eV (20% of the mean size) in rev-vdW-DF2, 0.33 (37%) in r²SCAN+rVV10, 0.18 (21%) in optB88-vdW and 0.27 (30%) in RPBE. These are too few for a pass.", "A lower arrangement may exist. A fragment that is no step's reactant has seldom had such a start.", "Of 161 random states and tops on covered faces, a search twice as long from another seed found one lower by over 0.1 eV for 29 (18%), by 1.12 eV at most, and only a higher one for 25. It found one for 1 of the 2 that had none.", "In 14 random cases with no spin in the narrower cells, VASP's r²SCAN+rVV10 gave the saddles' heights over their two ends within 0.008 eV of this program's on average (1.0% of their mean size), and 0.04 eV at worst."], "outcome": "The top is a saddle that was converged on DFT's forces, with a negative curvature along its mode. DFT relaxations from its two sides gave the structures before and after it. Those could stop at 0.05 eV/Å, so either may be a shelf and no true minimum.", "top_above_the_reactants_eV": {"covered": {"rev-vdW-DF2": 0.51, "r²SCAN+rVV10": 0.48, "optB88-vdW": 0.49, "RPBE": 0.42, "range": "0.09 eV, 19% of their mean size (0.03 eV without RPBE)"}, "clean": {"rev-vdW-DF2": 0.45, "r²SCAN+rVV10": 0.51, "optB88-vdW": 0.55, "RPBE": 0.41}}, "top_above_the_free_molecule_eV": {"covered": {"rev-vdW-DF2": -0.22, "r²SCAN+rVV10": -0.48, "optB88-vdW": -0.34, "RPBE": 1.77, "range": "2.25 eV, 320% of their mean size (0.26 eV without RPBE)", "signs": "differ, but only by RPBE's"}, "clean": {"rev-vdW-DF2": -1.09, "r²SCAN+rVV10": -1.33, "optB88-vdW": -1.16, "RPBE": 0.22}}, "rise_of_the_top_from_the_clean_face_eV": {"rev-vdW-DF2": 0.87, "r²SCAN+rVV10": 0.85, "optB88-vdW": 0.82, "RPBE": 1.56, "range": "0.74 eV, 72% of their mean size (0.05 eV without RPBE)", "signs": "agree"}, "entrance": "PET-MAD pressed the molecule through the layer onto the slab and lifted it off in several ways, and DFT relaxed only the highest point of the lowest one or two, with the height of its centre held and springs that keep its bonds from stretching far, which can raise it. A point whose layer then moved by over 0.8 Å is passed over, so the easiest way in may be lower. It lay 2.8 Å from the slab, and at 0.04 eV against the free molecule in rev-vdW-DF2. So no clear barrier over the gas was seen, but the potential may hide one further in.", "rates": {"about": "By transition-state theory, at kT/h over the highest in free energy of the top and the two sides, with no tunnelling, diffusion or count of equivalent paths. Where two fragments meet, a constant is per site, and is to be multiplied by both coverages. The adsorbate's atoms vibrate harmonically on a rigid slab, with imaginary modes and those under 50 cm⁻¹ raised to that, which understates the entropy of what is loosely bound. They leave out the layer's own vibrations and the entropy of its arrangements. The products apart have no energy here, so no rise to them is counted.", "°C": [200, 300, 400], "forward": {"rev-vdW-DF2_zero_point_change_to_the_top_eV": -0.01, "rev-vdW-DF2_prefactor_over_the_top_at_300_°C_per_s": "2.5e+13", "log10_rate_constant_per_s": {"rev-vdW-DF2": [8.0, 9.0, 9.7], "r²SCAN+rVV10": [8.4, 9.3, 9.9], "optB88-vdW": [8.3, 9.2, 9.9], "RPBE": [9.0, 9.8, 10.4], "range": [1.0, 0.8, 0.7], "range_without_RPBE": [0.4, 0.3, 0.2]}}, "from_the_gas": {"about": "Of an ideal gas that is trapped at every collision, and then either leaves or takes this step, on 15 sites a nm². It assumes a free way to where the path begins, which may be a ready hole in the layer, so the real chance may be orders of magnitude lower.", "collisions_per_site_and_s_at_10_Pa": [6500.0, 5900.0, 5500.0], "log10_chance_per_collision_if_the_way_in_is_free": {"rev-vdW-DF2": [-2.7, -2.9, -3.1], "r²SCAN+rVV10": [-0.3, -0.7, -1.2], "optB88-vdW": [-1.4, -1.9, -2.2], "RPBE": [-23.9, -20.5, -18.0], "range": [23.6, 19.8, 16.8], "range_without_RPBE": [2.4, 2.2, 1.9]}}}, "in_rev-vdW-DF2": {"apart": {"NiCp(NO)*": "Ni to 1 Ni and 2 Si; C to 1 Si; N to 1 Si; Ni to a spectator's I"}, "along_the_path": {"before": {"eV_against_the_top_on_the_structures_mesh": -0.49, "parting_Ni1–N12_Å": 1.84, "bonded": "Ni to 1 Ni and 1 Si; N to 1 Si"}, "top": {"eV_against_the_top_on_the_structures_mesh": 0.0, "parting_Ni1–N12_Å": 2.63, "bonded": "Ni to 1 Ni and 2 Si; N to 1 Si"}, "after": {"eV_against_the_top_on_the_structures_mesh": -0.03, "parting_Ni1–N12_Å": 3.14, "bonded": "Ni to 1 Ni and 2 Si; N to 1 Si"}}, "at_the_top": {"bonds_to_the_slab_Å": {"Ni1–Si(s)": [2.4, 2.43], "Ni1–Ni(s)": [2.5], "N12–Si(s)": [1.81]}, "own_bonds_Å": {"Ni1–C2": 2.16, "Ni1–C4": 2.11, "C2–C4": 1.43, "Ni1–C6": 2.1, "C4–C6": 1.43, "Ni1–C8": 2.15, "C6–C8": 1.43, "Ni1–C10": 2.19, "C2–C10": 1.42, "C8–C10": 1.42, "N12–O13": 1.21}, "bader_charge_e": -0.63, "bader_charges_e": {"Ni1": 0.24, "C2": -0.11, "C4": -0.11, "C6": -0.11, "C8": -0.1, "C10": -0.08, "N12": -0.37, "O13": -0.4}, "work_function_eV": {"the_layer_alone": 5.11, "with_it": 4.81}, "moment_of_the_cell_μB": 0.36, "wavenumbers_cm-1": "80i 62 96 102 116 120 155 195 206 251 270 295 343 383 548 559 795 807 810 814 837 898 916 996 1009 1042 1049 1118 1244 1315 1323 1403 1411 1443 3138 3147 3154 3161 3165", "to_the_nearest_spectators_Å": ["H5–I(l) 2.72", "H9–I(l) 2.86", "H3–I(l) 2.87"], "structure_Å": "Ni1 0.00 0.00 1.51; C2 -0.87 -1.00 3.21; H3 -1.23 -2.03 3.23; C4 -1.65 0.13 2.82; H5 -2.69 0.08 2.51; C6 -0.83 1.29 2.95; H7 -1.13 2.32 2.76; C8 0.45 0.87 3.43; H9 1.29 1.52 3.63; C10 0.42 -0.54 3.59; H11 1.24 -1.16 3.92; N12 2.46 -0.94 1.62; O13 2.96 -1.57 2.51; Ni(s) 0.45 -0.21 -0.94; Si(s) 0.33 1.92 0.06; Si(s) -1.46 -1.19 0.02; Si(s) 2.31 -1.28 -0.16; I(l) -4.01 2.46 2.38; I(l) 3.84 2.01 2.44; I(l) 0.59 -4.07 2.37"}}, "notes": ["NiCp(NO)* is bound differently on the clean face (Ni to 1 Si; N to 1 Ni and 1 Si; O to 1 Si), so the two faces' values are of unlike states.", "The two faces' tops are bound in unlike ways, so their difference includes a change of path.", "In RPBE the reactant lies above the free molecule at this structure, so barriers and rates from that state mean little there."], "doubts": ["Some of these results are doubtful; see the notes after them."], "notes_on_the_results": {"doubts": ["In rev-vdW-DF2 1 of 6 starts of NiCp(NO)* didn't stay as they were. The lowest of those moved an atom of the surface by 1.8 Å, 0.02 eV below the given state, which may be short-lived."]}, "run_times": ["a search for a fragment's layers with the learned potential PET-MAD (119 atoms): 1,634 s on 16 vCPUs (AMD EPYC).", "anneals by molecular dynamics, and relaxations with a learned potential, and not DFT (114 atoms): 97 s on one shared H100.", "relaxations with a learned potential, and not DFT (114 atoms): 1 s on one shared H100.", "rev-vdW-DF2 relaxation of a slab in our DFT code, 4 runs (114 atoms): 87 to 103 s each on 16 vCPUs (AMD EPYC).", "rev-vdW-DF2 single point on a slab in our DFT code, with a search for lower electronic states, 3 runs (114 atoms): 47 to 490 s each on 16 vCPUs (AMD EPYC).", "a search for a fragment's poses with the learned potential PET-MAD (121 atoms): 2,072 s on 16 vCPUs (Intel Xeon).", "a search for a step's saddles with the learned potential PET-MAD, 2 runs (121 to 127 atoms): 1,480 to 2,656 s each on 16 vCPUs (AMD EPYC).", "a search for a fragment's poses among spectators with the learned potential PET-MAD (127 atoms): 1,641 s on 16 vCPUs (Intel Xeon).", "rev-vdW-DF2 search for a saddle and its ends in our DFT code, with the learned potential PET-MAD choosing the steps (127 atoms): 3,123 s on 16 vCPUs (Intel Xeon).", "r²SCAN+rVV10 single point on a slab in our DFT code, with a search for lower electronic states (114 atoms): 243 s on 16 vCPUs (AMD EPYC).", "optB88-vdW single point on a slab in our DFT code, with a search for lower electronic states (114 atoms): 95 s on 16 vCPUs (AMD EPYC).", "RPBE single point on a slab in our DFT code, with a search for lower electronic states (114 atoms): 74 s on 16 vCPUs (AMD EPYC).", "rev-vdW-DF2 single point on a slab in our DFT code, with a search for lower electronic states (127 atoms): 781 s on 32 vCPUs (Intel Xeon).", "r²SCAN+rVV10 single point on a slab in our DFT code, with a search for lower electronic states (127 atoms): 842 s on 32 vCPUs (Intel Xeon).", "optB88-vdW single point on a slab in our DFT code, with a search for lower electronic states (127 atoms): 404 s on 32 vCPUs (Intel Xeon).", "RPBE single point on a slab in our DFT code, with a search for lower electronic states (127 atoms): 206 s on 32 vCPUs (AMD EPYC).", "rev-vdW-DF2 force constants of an adsorbate by finite differences in our DFT code, 3 runs (127 atoms): 1,472 to 3,018 s each on 16 vCPUs (Intel Xeon)."]}